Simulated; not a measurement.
{"formula": "Be2SiO4", "space_group": "R-3", "property": "the elastic constants, and the bulk, shear and Young's moduli, in a hybrid", "method": {"name": "small strains in a hybrid, starting from the crystal as relaxed in HSEsol", "program": "dft", "run_in": "HSEsol", "as_run": ["The DFT code strained the relaxed crystal in HSEsol. Its stresses are corrected for a coarse k-mesh by runs of r²SCAN."], "in_general": "The crystal is strained slightly along each independent direction, in the hybrid that relaxed it and its own magnetic order. Each cell's atoms are relaxed on a coarse k-mesh, and r²SCAN's change of stress on a fine one corrects for that, except in a magnetic or correlated insulator, or where a strain nearly closes r²SCAN's gap. The moduli are Hill's means at 0 K. The DFT code relaxes the crystal and each strained cell's atoms, and gives the stresses. Our own scripts combine them and fit the constants."}, "notes": ["The DFT code strained the relaxed crystal in HSEsol. Its stresses are corrected for a coarse k-mesh by runs of r²SCAN."], "structure": {"cell": {"a": 12.395, "c": 8.19}, "sites": [["Be", "18f", 0.0158, 0.2101, 0.4156], ["Be", "18f", 0.0178, 0.2119, 0.0844], ["Si", "18f", 0.0162, 0.2118, 0.7499], ["O", "18f", 0.0003, 0.6674, 0.5835], ["O", "18f", 0.087, 0.209, 0.5844], ["O", "18f", 0.0881, 0.2094, 0.2498], ["O", "18f", 0.0883, 0.2102, 0.9155]], "relaxed_in": "HSEsol", "starting_structure": "a measured one from the Crystallography Open Database"}, "values": {"bulk_modulus_in_GPa": 196, "shear_modulus_in_GPa": 104, "Young's_modulus_in_GPa": 265}, "notes_on_the_results": {"notes": ["Elastic constants in GPa (atoms relaxed under strains of about 1%, x along a and y in the plane of a and b): C₁₁ = 340, C₁₂ = 146, C₁₃ = 95.9, C₃₃ = 411, C₄₄ = 90.8, C₁₄ = 0.3, C₁₅ = 0.0.", "A polycrystal, by Hill's mean: bulk modulus 196 GPa, shear modulus 104 GPa, Young's modulus 265 GPa, Poisson's ratio 0.27.", "Held at HSEsol's lattice and not its own, and with its atoms relaxed, r²SCAN gives a bulk modulus of 204 GPa and a shear modulus of 105 GPa."]}, "run_times": {"this_calculation": ["r²SCAN relaxation in a fixed cell for the elastic constants, 5 runs (42 atoms, 4×4×4 k-mesh, 4 steps): 18 to 29 s each on 16 vCPUs (AMD EPYC), summing to 1.7 min.", "HSEsol relaxation in a fixed cell for the elastic constants, 4 runs (42 atoms, 2×2×2 k-mesh): from 2.1 min to 6.5 min (both of those: 3 steps) on 16 vCPUs, summing to 18 min.", "r²SCAN single point for the elastic constants, 4 runs (42 atoms, 2×2×2 k-mesh): 8 to 9 s each on 4 vCPUs (AMD EPYC), summing to 35 s.", "r²SCAN single point for the elastic constants, 4 runs (42 atoms, 4×4×4 k-mesh): 10 to 15 s each on 16 vCPUs, summing to 52 s.", "Together these used 5.4 vCPU-hours."]}}